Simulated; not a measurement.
{"formula": "NaBiCoF6", "space_group": "P-31c", "property": "relaxed structure and formation energy", "method": {"name": "r²SCAN+U (U = 2.3 eV on Co)", "program": "dft", "known_error": "On oxides and halides with a U in our tests, it missed measured formation enthalpies by 0.03 eV per atom and volumes by 1% on average. Its competing phases and elements may have used any of our builds. Put on one zero, their energies agreed within 0.13 meV per atom in nine of ten, but about one magnetic run in fifty ended in another state."}, "notes": ["A learned potential took the relaxation's first steps, and DFT finished it. No distortion of lower symmetry was looked for, except any that an order of spins or orbitals brings, so the crystal may be unstable against one.", "The values with spin–orbit coupling rest on a further run, with no atom moved and the spins started along c. All the others leave it out. In our tests on four compounds of Pb, formation energies lay 0.12 eV per atom below measured enthalpies on average without the coupling, and 0.03 below with it.", "The hull is built from a list of measured and predicted phases of these elements, in the same method. Most of those were relaxed by a learned potential and then loosely by DFT, which in a few left the potential's cell as it was.", "The energies of the metals with a U, and of O₂, F₂ and Cl₂, each have a shift that is fitted to measured formation enthalpies.", "In our tests on fluorides of Cr and Co, the method favoured the metal's higher valence by about 0.2 eV per metal atom, which bears on the energy above the hull.", "The formation energy is relative to bcc Na, rhombohedral Bi, Co's fitted energy and F₂'s fitted energy.", "Our list of phases has no other structure of this formula, so none was compared.", "Its gap is called direct or indirect in the zone of the magnetic cell, which is twice as large as the crystal's primitive cell and folds its bands.", "In our tests on five chlorides and bromides, the gap in r²SCAN with a U was up to 1.5 eV too narrow. We have tested no fluoride, whose gap may be several eV too narrow.", "With spin–orbit coupling a gap in r²SCAN+U is usually too narrow, so it needn't be nearer the real one than the gap without.", "r²SCAN+U can choose the wrong magnetic order, or give one to a crystal that really has none."], "caution": "Some of these results are doubtful; see the notes after them.", "structure": {"cell": {"a": 5.501, "c": 9.769}, "sites": [["Na", "2c", "1/3", "2/3", 0.25], ["Bi", "2b", 0, 0, 0], ["Co", "2d", "2/3", "1/3", 0.25], ["F", "12i", 0.0282, 0.354, 0.6335]], "relaxed_in": "r²SCAN+U (U = 2.3 eV on Co)", "before_relaxation": {"source": "a calculated one from the Alexandria database", "space_group": "P-31c", "cell": {"a": 5.568, "c": 9.894}, "sites": [["Na", "2c", "1/3", "2/3", 0.25], ["Bi", "2b", 0, 0, 0], ["Co", "2d", "2/3", "1/3", 0.25], ["F", "12i", 0.0314, 0.3539, 0.6329]]}}, "values": {"formation_energy_eV_per_atom": -2.596, "energy_above_hull_meV_per_atom": 43, "band_gap_eV": 4.01, "gap_is_direct": false, "least_direct_gap_eV": 4.02, "density_g_per_cm3": 5.25, "volume_Å3_per_atom": 14.22, "magnetic_order": "antiferromagnetic", "kind_of_order_is_decided_in_this_method": true, "net_moment_μB_per_formula_unit": 0.0, "formation_energy_with_spin_orbit_eV_per_atom": -2.528, "band_gap_with_spin_orbit_eV": 3.49, "dimensions_of_bonding": 3, "is_polar": false, "nearest_neighbours_Å": {"Co–F": 2.05, "Na–F": 2.24, "Bi–F": 2.28}, "neighbours": {"Na": "6 F at 2.24 Å [NaF₆ octahedron, angles 80 to 97°]", "Bi": "6 F at 2.28 Å [BiF₆ octahedron]", "Co": "6 F at 2.05 Å [CoF₆ octahedron]", "F": "1 Co at 2.05 Å, 1 Na at 2.24 Å and 1 Bi at 2.28 Å"}, "shortest_distances_of_other_pairs_Å": {"Na–Co": 3.18}, "lowest_mixture_of_other_formulas": [{"formula": "NaBiF4", "space_group": "P3", "share_of_atoms": 0.667, "formation_energy_eV_per_atom": -2.777, "structure_is_from": "our own calculations"}, {"formula": "CoF2", "space_group": "P4_2/mnm", "share_of_atoms": 0.333, "formation_energy_eV_per_atom": -2.363, "structure_is_from": "the Materials Project"}], "energy_above_that_mixture_meV_per_atom": 43}, "notes_on_the_results": {"notes": ["Through its 6 F, Na shares edges with 3 Co, and corners with 6 Bi. Through its 6 F, Bi shares corners with 6 Na and 6 Co. Through its 6 F, Co shares edges with 3 Na, and corners with 6 Bi.", "Occupations of the d shells' natural orbitals, out of 1 for each spin, with U = 2.3 eV on Co: Co, majority 1.00 × 3, 0.99 × 2 and minority 1.00 × 2, 0.09 × 2, 0.03.", "The electrons with a U may settle in several states, and this is the lowest that a search found in this cell.", "Its band edges weren't searched for again with spin–orbit coupling, so its gap with that may be too wide."]}, "run_times": {"relaxation_and_ground_state": ["The learned potential PET-OMat, first guess at the structure, which DFT may not use (18 atoms): 9 s on 4 vCPUs (AMD EPYC).", "r²SCAN+U single point, 9 runs: from 8 s (18 atoms, 32 k-points, light settings) to 27 s (36 atoms, 12 k-points, spin-polarised, light settings) on 4 vCPUs (Intel Xeon), summing to 2.5 min.", "r²SCAN+U single point, 6 runs (spin-polarised): from 5 s (36 atoms, 16 k-points, light settings) to 58 s (36 atoms, 96 k-points) on 16 vCPUs, summing to 1.7 min.", "r²SCAN+U search for the lowest filling of the orbitals, 2 runs (spin-polarised, light settings): 26 s (36 atoms, 6 k-points) and 1.7 min (18 atoms, 12 k-points) on 4 vCPUs (Intel Xeon).", "r²SCAN+U relaxation (18 atoms, 48 k-points, spin-polarised, 6 steps): 12 s on 16 vCPUs (Intel Xeon).", "r²SCAN+U single point with band energies, 3 runs (36 atoms, spin-polarised): from 9 s (12 k-points, bands at 16 k-points) to 64 s (96 k-points, bands at 40 k-points) on 16 vCPUs, summing to 2.0 min.", "r²SCAN+U+SOC single point with band energies (36 atoms, 12 k-points, bands at 16 k-points): 66 s on 16 vCPUs (Intel Xeon).", "Together these used 99 vCPU-minutes."]}}